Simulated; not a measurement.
{"formula": "ZrS2", "space_group": "P-3m1", "property": "core-level shift in X-ray photoemission", "of": {"line": "Zr 3d", "reference": "zirconium, in space group 194"}, "method": {"name": "r²SCAN without spin–orbit coupling, with a core electron taken out of one atom in a supercell of 54 atoms, and the valence electrons relaxed (ΔSCF). Our own script subtracts the reference crystal's result", "program": "VASP 6.6.1, with our DFT code and pydefect 0.10.1 for a charged supercell's images", "known_error": "In our tests on 31 lines of mostly covalent crystals with a gap and no oxygen or halogen, it missed the measured shifts by 0.3 eV on average, usually too high, and by about 0.9 in diamond, AlN and ZnS, while in ionic oxides most shifts were about 1 eV too high."}, "notes": ["The hole leaves the supercell charged. The screening part includes a correction of +0.23 eV for its periodic images, with the electrons' permittivity of 5.1 to 9.6 that our DFT code gives in r²SCAN.", "Counted from the valence band's top, as the known error's measurements of such crystals are too, a shift tells as much of that top as of the atom's charge. Counted from the Fermi level, as most spectra are, the line would lie higher by up to that top's real distance from the conduction band. The top is r²SCAN's, whose error differs between kinds of state, so a small shift between two crystals with unlike tops may be the functional's.", "A positive shift is a higher binding energy than the reference's. The initial-state part is from the level's depth in the ground state, and the screening part is positive where the hole is screened less well than in the reference. Satellites, vibrations and surfaces are left out.", "The level's depth is from the crystal's own cell, and the screening part from two runs of the supercell with the same settings, with the hole and without. There the hole's atom is a species of its own, and the others may have softer PAW files.", "The reference was calculated at its measured structure.", "The remaining notes are on the crystal's structure and ground state.", "The gap in r²SCAN+rVV10 is typically 20 to 30% too narrow, by our tests."], "structure": {"cell": {"a": 3.674, "c": 5.862}, "sites": [["Zr", "1a", 0, 0, 0], ["S", "2d", "1/3", "2/3", 0.2461]], "relaxed_in": "r²SCAN+rVV10", "starting_structure": "a calculated one from the Materials Project"}, "values": {"binding_energy_from_the_valence_band_top_eV": 180.32, "binding_energy_shift_eV": 1.52, "initial_state_part_eV": 0.45, "screening_part_eV": 1.07, "counted_from": "the valence band's top", "reference_counted_from": "the Fermi level"}, "ground_state": {"method": "r²SCAN+rVV10", "program": "our DFT code", "energy_above_hull_meV_per_atom": 0, "magnetic_order": "none"}, "run_times": {"this_property": ["Our DFT code, r²SCAN DFPT permittivity and Born charges with their ground state (3 atoms, 288 k-points, 288-point k-mesh for the density and further k-points of its own for the field's response): 9 s on 4 vCPUs (AMD EPYC).", "pydefect, image-charge correction: 2 s on 4 vCPUs (AMD EPYC).", "Its runs, timed or not, include those on its reference."]}}